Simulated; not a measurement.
{"formula": "Ca3Zn8Ga", "space_group": "R3m", "property": "electric field gradients and quadrupole couplings", "method": {"name": "r²SCAN", "program": "dft", "known_error": "In our tests on 74 crystals, 83 quadrupole couplings of various elements lay typically 10% from the measured ones, and within 25% four times in five, though small ones can be far off."}, "notes": ["The gradients are for atoms at rest. Vzz is the tensor's principal value of largest size. A coupling is the size of eQVzz/h, for the isotope's tabulated quadrupole moment Q (Stone, IAEA, INDC(NDS)-0833, 2021). A site's number counts its element's sites in the structure's order."], "caution": "Some of these results are doubtful; see the notes after them.", "structure": {"cell": {"a": 5.42, "c": 26.343}, "sites": [["Ca", "3a", 0, 0, 0], ["Ca", "3a", 0, 0, 0.1266], ["Ca", "3a", 0, 0, 0.5085], ["Zn", "3a", 0, 0, 0.315], ["Zn", "3a", 0, 0, 0.8159], ["Zn", "9b", 0.1659, 0.8341, 0.3977], ["Zn", "9b", 0.1662, 0.8338, 0.8987], ["Ga", "3a", 0, 0, 0.6334]], "relaxed_in": "r²SCAN", "starting_structure": "a calculated one from the Alexandria database"}, "values": {"sites": {"Ca1": {"Vzz_1e21_V_per_m2": -0.26, "asymmetry": 0.0, "isotope": "43Ca", "quadrupole_coupling_size_MHz": 0.259, "highest_NQR_line_MHz": 0.056}, "Ca2": {"Vzz_1e21_V_per_m2": -0.15, "asymmetry": 0.0, "isotope": "43Ca", "quadrupole_coupling_size_MHz": 0.145, "highest_NQR_line_MHz": 0.031}, "Ca3": {"Vzz_1e21_V_per_m2": 0.51, "asymmetry": 0.0, "isotope": "43Ca", "quadrupole_coupling_size_MHz": 0.503, "highest_NQR_line_MHz": 0.108}, "Zn1": {"Vzz_1e21_V_per_m2": -2.97, "asymmetry": 0.0, "isotope": "67Zn", "quadrupole_coupling_size_MHz": 8.76, "highest_NQR_line_MHz": 2.63}, "Zn2": {"Vzz_1e21_V_per_m2": 1.37, "asymmetry": 0.0, "isotope": "67Zn", "quadrupole_coupling_size_MHz": 4.05, "highest_NQR_line_MHz": 1.22}, "Zn3": {"Vzz_1e21_V_per_m2": -2.28, "asymmetry": 0.96, "isotope": "67Zn", "quadrupole_coupling_size_MHz": 6.72, "highest_NQR_line_MHz": 1.79}, "Zn4": {"Vzz_1e21_V_per_m2": 2.9, "asymmetry": 0.16, "isotope": "67Zn", "quadrupole_coupling_size_MHz": 8.57, "highest_NQR_line_MHz": 2.56}, "Ga": {"Vzz_1e21_V_per_m2": -1.62, "asymmetry": 0.0, "Vzz_axis": "along c (towards a neighbouring Ca)", "isotope": "69Ga", "quadrupole_coupling_size_MHz": 6.71, "highest_NQR_line_MHz": 3.35}}}, "ground_state": {"method": "r²SCAN", "program": "dft", "energy_above_hull_meV_per_atom": 124, "magnetic_order": "none"}, "notes_on_the_results": {"notes": ["By Löwdin's projections, Ga's p orbital along the axis of Vzz holds 1.01 electrons, and the two across it 0.97 each on average. These counts move charge from anions to cations, so they compare only between sites with like neighbours, and to about 0.03 electron. In our tests an imbalance of under 0.2 electron followed the gradient poorly.", "At Ca1, Ca2, Ca3, Zn1, Zn2, Zn3 and Zn4, a coarser mesh of k-points may change the gradient by up to a quarter, or by 0.04 × 10²¹ V/m² where it is small.", "Where the asymmetry is near 1, Vzz's sign and axis say little."]}, "run_times": {"this_property": ["r²SCAN single point with electric field gradients (12 atoms, 864 k-points): 14 s on 16 vCPUs (AMD EPYC).", "r²SCAN single point with electric field gradients (12 atoms, 500 k-points): 25 s on 4 vCPUs (AMD EPYC).", "r²SCAN single point (12 atoms, 500 k-points): 35 s on 4 vCPUs (AMD EPYC).", "Together these used 7.7 vCPU-minutes."]}}